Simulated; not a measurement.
{"formula": "AlTi3N4", "space_group": "Pm-3m", "property": "vacancy", "of": {"defect": "N vacancy", "site": ["N", "1b", 0.5, 0.5, 0.5], "charge": 0}, "method": {"name": "r²SCAN supercell, relaxed in a fixed cell", "program": "dft", "known_error": "In 25 pure metals the vacancy's energy was 0.3 eV from the measured one on average and up to 1.1 eV off; no alloy or metallic compound was checked, and of magnetic compounds only two oxides, whose O vacancies were 0.3 and 0.9 eV too high."}, "notes": ["It is in a supercell of 72 atoms that repeats every 9.4 Å.", "In the compound the chemical potential of N is at most its element's, and wherever it is lower, the vacancy costs less by as much.", "An element's sites are numbered in the order in which the structure lists them."], "values": {"formation_energy_with_its_atom_put_in_its_element_eV": 2.63, "the_same_with_no_atom_moved_eV": 2.86, "element_as": "N₂ molecules", "change_of_net_moment_muB": 0.0}, "structure": {"cell": {"a": 4.201}, "sites": [["Al", "1a", 0, 0, 0], ["Ti", "3c", 0, 0.5, 0.5], ["N", "1b", 0.5, 0.5, 0.5], ["N", "3d", 0.5, 0, 0]], "relaxed_in": "r²SCAN", "starting_structure": "an ordered model of a disordered alloy, made by putting other elements into a structure from the Materials Project or the Crystallography Open Database and relaxing it with the learned potential PET-OMat"}, "ground_state": {"method": "r²SCAN", "program": "dft", "energy_above_hull_meV_per_atom": 169, "magnetic_order": "none"}, "notes_on_the_results": {"notes": ["Of the sites that DFT relaxed, the cheapest is N1.", "Relaxing moves the nearest atoms: 6 Ti by 0.06 Å outwards on average.", "A learned potential (PET-OMat) gave DFT its first guesses, and found no other low minimum by pushing the atoms around this vacancy. Also relaxed: N2, 0.45 eV higher (its largest move is N's 0.07 Å). That comparison is only on the relaxation's coarser k-points."]}, "run_times": {"this_property": ["The learned potential PET-OMat, relaxations of a supercell with a vacancy (71 atoms, 2 defect positions): 29 s on 16 vCPUs (AMD EPYC).", "r²SCAN relaxation in a fixed cell (71 atoms, 3×3×3 k-mesh, 5 steps): 43 s on 4 vCPUs (AMD EPYC).", "r²SCAN relaxation in a fixed cell, 2 runs (3×3×3 k-mesh, 5 steps): 3 s (72 atoms) and 4 s (71 atoms) on one H100 GPU.", "r²SCAN single point, 3 runs (71 atoms): from 3 s to 4 s (both of those: 3×3×3 k-mesh, spin-polarised) on one H100 GPU, summing to 11 s.", "r²SCAN single point, 6 runs: from 8 s (8 atoms, 243 k-points) to 2.4 min (71 atoms, 3×3×3 k-mesh, spin-polarised) on 4 vCPUs, summing to 5.1 min.", "Together these used 31 vCPU-minutes and 18 s of an H100.", "Its runs, timed or not, include those on the perfect crystal, but not any shared ones behind its element's energy."]}}